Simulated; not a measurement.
{"formula": "C10H14ClNO3", "space_group": "P2_1", "property": "electric field gradients and quadrupole couplings", "method": {"name": "r²SCAN+rVV10", "program": "dft", "known_error": "In our tests on 74 crystals, 83 quadrupole couplings of various elements lay typically 10% from the measured ones, and within 25% four times in five, though small ones can be far off."}, "notes": ["The gradients are for atoms at rest. Vzz is the tensor's principal value of largest size. A coupling is the size of eQVzz/h, for the isotope's tabulated quadrupole moment Q (Stone, IAEA, INDC(NDS)-0833, 2021). A site's number counts its element's sites in the structure's order.", "Our tests had no ²H, and no ¹⁴N in a molecule. Where water or a CH₃, NH₃ or NH₄ group turns, a measured coupling is an average, and can be far smaller.", "The remaining notes are on the crystal's structure and ground state.", "In a crystal of molecules, the gap in r²SCAN+rVV10 was typically 35 to 45% narrower than by G₀W₀ in our tests."], "caution": "Some of these results are doubtful; see the notes after them.", "structure": {"cell": {"a": 9.515, "b": 5.388, "c": 11.245, "beta": 110.67}, "sites": [["C", "2a", 0.0429, -0.0144, 0.1398], ["C", "2a", 0.1903, 0.6552, 0.8719], ["C", "2a", 0.1568, 0.6245, 0.5703], ["C", "2a", 0.1782, 0.5, 0.47], ["C", "2a", 0.2013, 0.9993, 0.7171], ["C", "2a", 0.2289, 0.8501, 0.6145], ["C", "2a", 0.2654, 0.8906, 0.8511], ["C", "2a", 0.2707, 0.6012, 0.4098], ["C", "2a", 0.3254, 0.9433, 0.5563], ["C", "2a", 0.3463, 0.8233, 0.4547], ["H", "2a", 0.0044, 0.9384, 0.039], ["H", "2a", 0.0306, 0.8256, 0.1947], ["H", "2a", 0.0801, 0.5451, 0.6123], ["H", "2a", 0.0812, 0.027, 0.696], ["H", "2a", 0.1227, 0.3249, 0.4361], ["H", "2a", 0.1584, 0.05, 0.1736], ["H", "2a", 0.2517, 0.0287, 0.9174], ["H", "2a", 0.2515, 0.1827, 0.7215], ["H", "2a", 0.3373, 0.5819, 0.2685], ["H", "2a", 0.3824, 0.118, 0.5892], ["H", "2a", 0.4525, 0.6825, 0.8475], ["H", "2a", 0.4731, 0.8232, 0.9861], ["H", "2a", 0.4182, 0.9046, 0.4088], ["H", "2a", 0.481, 0.9935, 0.8635], ["O", "2a", 0.044, 0.6921, 0.8412], ["O", "2a", 0.2557, 0.4629, 0.9127], ["O", "2a", 0.2813, 0.4789, 0.3081], ["N", "2a", 0.4288, 0.8424, 0.8884], ["Cl", "2a", 0.4361, 0.8396, 0.1711]], "relaxed_in": "r²SCAN+rVV10", "starting_structure": "a measured one from the Crystallography Open Database"}, "values": {"sites": {"C1": {"Vzz_1e21_V_per_m2": 5.34, "asymmetry": 0.14}, "C2": {"Vzz_1e21_V_per_m2": 3.45, "asymmetry": 0.91}, "C3": {"Vzz_1e21_V_per_m2": 2.63, "asymmetry": 0.25}, "C4": {"Vzz_1e21_V_per_m2": 2.06, "asymmetry": 0.23}, "C5": {"Vzz_1e21_V_per_m2": 1.49, "asymmetry": 0.74}, "C6": {"Vzz_1e21_V_per_m2": 1.82, "asymmetry": 0.69}, "C7": {"Vzz_1e21_V_per_m2": 3.5, "asymmetry": 0.37}, "C8": {"Vzz_1e21_V_per_m2": -3.59, "asymmetry": 0.06}, "C9": {"Vzz_1e21_V_per_m2": 3.07, "asymmetry": 0.1}, "C10": {"Vzz_1e21_V_per_m2": 2.14, "asymmetry": 0.25}, "H1": {"Vzz_1e21_V_per_m2": 2.72, "asymmetry": 0.1, "isotope": "2H", "quadrupole_coupling_size_MHz": 0.188, "highest_NQR_line_MHz": 0.146}, "H2": {"Vzz_1e21_V_per_m2": 2.75, "asymmetry": 0.1, "isotope": "2H", "quadrupole_coupling_size_MHz": 0.19, "highest_NQR_line_MHz": 0.147}, "H3": {"Vzz_1e21_V_per_m2": 2.86, "asymmetry": 0.06, "isotope": "2H", "quadrupole_coupling_size_MHz": 0.197, "highest_NQR_line_MHz": 0.151}, "H4": {"Vzz_1e21_V_per_m2": 2.7, "asymmetry": 0.03, "isotope": "2H", "quadrupole_coupling_size_MHz": 0.187, "highest_NQR_line_MHz": 0.141}, "H5": {"Vzz_1e21_V_per_m2": 2.91, "asymmetry": 0.06, "isotope": "2H", "quadrupole_coupling_size_MHz": 0.201, "highest_NQR_line_MHz": 0.154}, "H6": {"Vzz_1e21_V_per_m2": 2.72, "asymmetry": 0.08, "isotope": "2H", "quadrupole_coupling_size_MHz": 0.188, "highest_NQR_line_MHz": 0.145}, "H7": {"Vzz_1e21_V_per_m2": 2.56, "asymmetry": 0.09, "isotope": "2H", "quadrupole_coupling_size_MHz": 0.177, "highest_NQR_line_MHz": 0.137}, "H8": {"Vzz_1e21_V_per_m2": 2.67, "asymmetry": 0.03, "isotope": "2H", "quadrupole_coupling_size_MHz": 0.184, "highest_NQR_line_MHz": 0.14}, "H9": {"Vzz_1e21_V_per_m2": 3.58, "asymmetry": 0.15, "isotope": "2H", "quadrupole_coupling_size_MHz": 0.247, "highest_NQR_line_MHz": 0.194}, "H10": {"Vzz_1e21_V_per_m2": 2.83, "asymmetry": 0.06, "isotope": "2H", "quadrupole_coupling_size_MHz": 0.196, "highest_NQR_line_MHz": 0.15}, "H11": {"Vzz_1e21_V_per_m2": 2.64, "asymmetry": 0.04, "isotope": "2H", "quadrupole_coupling_size_MHz": 0.182, "highest_NQR_line_MHz": 0.139}, "H12": {"Vzz_1e21_V_per_m2": 2.79, "asymmetry": 0.03, "isotope": "2H", "quadrupole_coupling_size_MHz": 0.193, "highest_NQR_line_MHz": 0.146}, "H13": {"Vzz_1e21_V_per_m2": 2.82, "asymmetry": 0.08, "isotope": "2H", "quadrupole_coupling_size_MHz": 0.195, "highest_NQR_line_MHz": 0.15}, "H14": {"Vzz_1e21_V_per_m2": 2.48, "asymmetry": 0.02, "isotope": "2H", "quadrupole_coupling_size_MHz": 0.172, "highest_NQR_line_MHz": 0.13}, "O1": {"Vzz_1e21_V_per_m2": 15.4, "asymmetry": 0.31, "isotope": "17O", "quadrupole_coupling_size_MHz": 9.55, "highest_NQR_line_MHz": 2.81}, "O2": {"Vzz_1e21_V_per_m2": -14.6, "asymmetry": 0.02, "isotope": "17O", "quadrupole_coupling_size_MHz": 9.02, "highest_NQR_line_MHz": 2.71}, "O3": {"Vzz_1e21_V_per_m2": 15.0, "asymmetry": 0.75, "isotope": "17O", "quadrupole_coupling_size_MHz": 9.3, "highest_NQR_line_MHz": 2.56}, "N": {"Vzz_1e21_V_per_m2": 2.16, "asymmetry": 0.23, "isotope": "14N", "quadrupole_coupling_size_MHz": 1.07, "highest_NQR_line_MHz": 0.861}, "Cl": {"Vzz_1e21_V_per_m2": -3.59, "asymmetry": 0.79, "Vzz_axis": "at 77° to the line to its nearest atom, an H", "isotope": "35Cl", "quadrupole_coupling_size_MHz": 7.09, "highest_NQR_line_MHz": 3.9}}}, "ground_state": {"method": "r²SCAN+rVV10", "program": "dft", "energy_above_hull_meV_per_atom": 168, "magnetic_order": "none"}, "notes_on_the_results": {"notes": ["By Löwdin's projections, Cl's p orbital along the axis of Vzz holds 1.95 electrons, and the two across it 1.86 each on average. These counts move charge from anions to cations, so they compare only between sites with like neighbours, and to about 0.03 electron. In our tests an imbalance of under 0.2 electron followed the gradient poorly.", "Where the asymmetry is near 1, Vzz's sign and axis say little.", "The remaining notes are on the crystal's structure and ground state.", "The crystal's relaxation moved far from the starting structure.", "Its volume ends 6% smaller than in the measured structure from which it began. The calculation leaves out thermal and zero-point expansion."]}, "run_times": {"this_property": ["r²SCAN+rVV10 single point with electric field gradients (58 atoms, 80 k-points): 47 s on 16 vCPUs (Intel Xeon).", "r²SCAN+rVV10 single point (58 atoms, 80 k-points): 36 s on 16 vCPUs (AMD EPYC).", "Together these used 22 vCPU-minutes."]}}